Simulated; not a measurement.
{"material": "I4₁md NbAs(103) on Pnnm Zr₂Se(100)", "family": "joints between two conductors", "design": {"substrate": "Zr2Se", "film": "NbAs", "fit": 1}, "method": "One abrupt interface between two stoichiometric slabs in vacuum, at 0 K, with the film strained to the substrate. Indices are on the axes of each space group's standard setting. Each crystal was relaxed beforehand in r²SCAN+rVV10 in VASP. The learned potential PET-MAD ranked its faces and endings, and with D3 chose the arrangement, and but for magnetic metals and some other magnets set the film's thinning and inner displacements and each slab's far face, which DFT holds as they are. r²SCAN+rVV10 in our DFT code (PAW, 480 eV, dipole correction) relaxed up to 6 Å on each side of the interface, and the same atoms of each slab alone, for up to three pairs of endings. The values are those of the pair with the highest work of separation less the cost of its two cuts, which is the potential's less what the bare slabs gain in DFT.", "check_against_measurements": {"summary": "The works were compared with published values for 30 pairs. The 6 pairs of solid elements, whose values rest on estimated surface energies, were 0.27 J/m² off (root mean square), but the 24 of a metal on a carbide, nitride or boride, mostly measured as liquid drops and then raised by 28% (the median by which the solid metals' calculated surface energies exceed their liquids' measured surface tensions), were 1.3 J/m² too high on average, and their differences hardly beat predicting none (1.15 against 1.26 J/m²). The work functions of 41 faces, nearly all of elements, were 0.31 eV off, and 0.11 eV too low on average. Works between other compounds, and the distance, are unchecked. About a fifth of the library was added after this comparison: most of its magnets, ordered alloys and semimetals, every crystal of over 24 atoms, and those with Pr, Nd or a noble gas.", "properties": {"work of separation": {"bar": "missed, with an error in a change of 1.18 J/m², against a bar of 0.45 and 1.44 for predicting no change", "least_change_taken_as_resolved": "1.45 J/m²"}, "contact potential": {"bar": "missed, with an error in a change of 0.41 eV, against a bar of 0.30 and 0.82 for predicting no change", "least_change_taken_as_resolved": "0.45 eV"}}}, "warnings": ["Only those faces of Zr₂Se that have small cells were tried, so it may have one of lower energy.", "Nothing tests how far the two crystals would react in time, or whether this interface could be grown. Other faces, endings or oxygen contents can give very different values."], "substrate": {"formula": "Zr2Se", "space_group": "Pnnm", "lattice_lengths_A": [12.661, 15.819, 3.618], "face": "(100)", "cells_in_the_ending": 1, "outer_planes_before_relaxing": "Se, ZrSe at 0.8 Å, Zr at 1.3 Å, Zr at 1.7 Å (the cut goes through a plane of Se₂, and leaves it partly filled, with Se)", "on_the_relaxed_bare_face": "each element's outermost atom lies at a depth of 0.0 Å for Se and 0.9 Å for Zr", "bare_work_function_eV": 3.9}, "film": {"formula": "NbAs", "space_group": "I4_1md", "lattice_lengths_A": [3.454, 3.454, 11.718], "face": "(103)", "cells_in_the_ending": 1, "outer_planes_before_relaxing": "As, NbAs at 0.7 Å, Nb at 1.3 Å, As at 2.6 Å", "on_the_relaxed_bare_face": "each element's outermost atom lies at a depth of 0.0 Å for As and 0.8 Å for Nb", "note": "The lattice lengths are the unstrained crystal's, and the bare levels the strained film's.", "bare_work_function_eV": 4.93}, "fit": "2 cells of NbAs(103) on 1 of Zr₂Se(100), with [010] along [001], in 57.2 Å² and 76 atoms; the film is strained by +4.8% and +1.1% in the plane and −2.0% along its normal", "values": {"work_of_separation_J_per_m2": 2.17, "shortest_distance_across_A": 2.46, "contact_potential_eV": 1.02}, "standard_errors": {}, "definitions": {"work_of_separation_J_per_m2": "The energy to part the interface into two relaxed slabs, with the film still strained.", "shortest_distance_across_A": "The shortest distance between an atom of the substrate and one of the film.", "contact_potential_eV": "The film's work function less the substrate's, on the bare faces that join."}, "search": ["the learned potential PET-MAD, with D3's dispersion, relaxed 32 placings, and has a work of separation of 2.31 J/m² for this one", "Zr₂Se ends, before relaxing and in one cell of its face, in Se, ZrSe at 0.8 Å, Zr at 1.3 Å, Zr at 1.7 Å (the cut goes through a plane of Se₂, and leaves it partly filled, with Se)", "NbAs ends, before relaxing and in one cell of its face, in As, NbAs at 0.7 Å, Nb at 1.3 Å, As at 2.6 Å"], "other_endings": [], "bonding": "shortest distance across 2.46 Å (Nb–Se, the film's atom first); contacts within 1.17 times their covalent radii and 0.7 Å of both atoms' shortest: Nb–Se 3.5 per nm² at 2.46–2.99 Å, As–Zr 12.2 per nm² at 2.73–2.92 Å, Nb–Zr 5.2 per nm² at 3.34–3.46 Å", "structure": {"cell_A": [[3.618, 0.0, 0.0], [0.0, 15.819, 0.0], [0.0, 0.0, 38.4]], "symbols": "Se Zr Se Zr Zr Zr Se Zr Zr Zr Zr Se Zr Zr Zr Se Zr Se Se Zr Se Zr Zr Zr Se Zr Zr Zr Zr Se Zr Zr Zr Se Zr Se Nb Nb As As Nb Nb As As Nb Nb As As Nb Nb As As Nb Nb As As Nb Nb As As Nb Nb As As Nb Nb As As Nb Nb As As Nb Nb As As", "substrate_atoms": 36, "positions_from_the_learned_potential_A": [[1.81, 9.11, 6.97], [3.62, 10.94, 7.84], [1.81, 5.48, 7.77], [3.62, 7.5, 8.32], [3.61, 14.64, 8.75], [1.81, 1.27, 9.11], [1.81, 12.53, 9.11], [3.62, 4.0, 9.2], [1.81, 9.63, 9.79], [1.81, 6.15, 10.54], [3.61, 11.91, 11.16], [1.81, 3.28, 11.11], [1.81, 14.56, 11.19], [0.0, 1.22, 11.64], [3.61, 8.29, 12.02], [1.81, 10.32, 12.47], [0.0, 4.69, 12.67], [0.0, 14.55, 13.25], [1.81, 6.65, 13.35], [1.81, 12.6, 13.92], [3.62, 2.44, 13.99], [1.81, 0.41, 14.49], [1.81, 9.15, 15.08], [3.62, 6.71, 15.45], [3.62, 11.16, 15.76], [1.81, 4.09, 15.41], [3.61, 13.98, 15.94], [3.61, 1.89, 16.52], [1.8, 11.68, 17.91], [3.62, 4.68, 17.45], [3.61, 9.14, 17.92], [1.81, 6.64, 18.17], [1.81, 15.42, 17.88], [3.61, 13.53, 18.73], [1.81, 3.38, 19.1], [3.62, 1.34, 18.96], [1.81, 14.91, 31.18], [3.62, 10.54, 30.95], [3.62, 13.02, 31.43], [3.62, 0.88, 30.65], [1.81, 12.77, 29.32], [1.81, 0.27, 28.67], [3.61, 10.89, 28.52], [3.62, 14.23, 27.98], [1.81, 10.46, 26.67], [1.81, 13.83, 26.09], [1.8, 0.66, 26.03], [3.62, 11.97, 25.44], [3.61, 0.19, 24.23], [1.81, 11.48, 23.46], [1.8, 14.12, 23.53], [1.81, 1.81, 23.16], [3.61, 13.71, 21.63], [3.62, 1.35, 21.42], [1.8, 11.83, 20.88], [1.81, 15.37, 20.72], [3.62, 7.01, 31.18], [1.81, 2.63, 30.95], [1.81, 5.11, 31.43], [1.81, 8.78, 30.65], [3.62, 4.86, 29.32], [3.62, 8.17, 28.67], [1.8, 2.98, 28.52], [1.81, 6.32, 27.98], [3.61, 2.55, 26.67], [3.62, 5.92, 26.09], [3.61, 8.57, 26.03], [1.81, 4.06, 25.44], [1.81, 8.19, 24.08], [3.62, 3.66, 23.61], [3.61, 6.32, 23.47], [3.61, 9.62, 22.71], [1.81, 5.9, 21.53], [1.81, 9.23, 20.71], [3.61, 4.01, 21.02], [3.61, 7.35, 20.14]], "relaxed_positions_A": [[1.81, 9.11, 6.97], [3.62, 10.94, 7.84], [1.81, 5.48, 7.77], [3.62, 7.5, 8.32], [3.61, 14.64, 8.75], [1.81, 1.27, 9.11], [1.81, 12.53, 9.11], [3.62, 4.0, 9.2], [1.81, 9.63, 9.79], [1.81, 6.15, 10.54], [3.61, 11.91, 11.16], [1.81, 3.28, 11.11], [1.81, 14.56, 11.19], [0.0, 1.22, 11.64], [3.61, 8.29, 12.02], [1.81, 10.32, 12.47], [0.0, 4.69, 12.67], [0.0, 14.55, 13.25], [1.81, 6.65, 13.35], [1.81, 12.6, 13.92], [3.62, 2.42, 14.0], [1.81, 0.4, 14.44], [1.81, 9.18, 15.11], [3.62, 6.7, 15.44], [3.62, 11.2, 15.78], [1.81, 4.07, 15.42], [3.62, 14.02, 15.94], [3.62, 1.86, 16.56], [1.81, 11.66, 17.99], [3.62, 4.67, 17.45], [3.62, 9.13, 17.92], [1.81, 6.63, 18.17], [1.81, 15.4, 17.97], [3.62, 13.51, 18.71], [1.81, 3.39, 19.1], [3.62, 1.34, 19.01], [1.81, 14.93, 31.22], [3.62, 10.56, 31.0], [3.62, 13.04, 31.48], [3.62, 0.89, 30.69], [1.81, 12.79, 29.36], [1.81, 0.28, 28.72], [3.61, 10.91, 28.56], [3.62, 14.25, 28.03], [1.81, 10.47, 26.72], [1.81, 13.84, 26.14], [1.81, 0.68, 26.08], [3.62, 11.99, 25.49], [3.62, 0.19, 24.27], [1.81, 11.51, 23.51], [1.81, 14.14, 23.59], [1.81, 1.82, 23.2], [3.62, 13.69, 21.7], [3.62, 1.36, 21.47], [1.81, 11.87, 20.9], [1.81, 15.36, 20.77], [3.62, 7.02, 31.22], [1.81, 2.65, 31.0], [1.81, 5.13, 31.48], [1.81, 8.8, 30.69], [3.62, 4.88, 29.36], [3.62, 8.19, 28.72], [1.8, 3.0, 28.56], [1.81, 6.34, 28.03], [3.62, 2.56, 26.72], [3.62, 5.94, 26.14], [3.61, 8.59, 26.08], [1.81, 4.08, 25.49], [1.81, 8.21, 24.11], [3.62, 3.69, 23.65], [3.62, 6.34, 23.49], [3.62, 9.64, 22.74], [1.81, 5.92, 21.56], [1.81, 9.23, 20.73], [3.62, 4.03, 21.04], [3.62, 7.36, 20.15]], "largest_force_eV_per_A": 0.074}, "run_times": ["structure search with the learned potential PET-MAD and D3 (76 atoms): 252 s on 16 vCPUs (AMD EPYC).", "r²SCAN+rVV10 relaxation of a slab in our DFT code, 3 runs (36 to 76 atoms): 82 to 274 s each on 16 vCPUs (AMD EPYC).", "r²SCAN+rVV10 single point of a slab in our DFT code, 3 runs (36 to 76 atoms): 37 to 166 s each on 16 vCPUs (AMD EPYC)."]}